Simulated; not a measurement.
{"formula": "Cu3Ag", "space_group": "C2/m", "property": "relaxed structure and formation energy", "method": {"name": "r²SCAN", "program": "dft", "known_error": "On alloys and other crystals with few anions or none in our tests, it missed measured formation enthalpies by 0.05 eV per atom and volumes by 1.5% on average. Its competing phases and elements may have used any of our builds. Put on one zero, their energies agreed within 0.13 meV per atom in nine of ten, but about one magnetic run in fifty ended in another state."}, "notes": ["A learned potential took the relaxation's first steps, and DFT finished it. No distortion of lower symmetry was looked for, except any that an order of spins or orbitals brings, so the crystal may be unstable against one.", "The hull is built from a list of measured and predicted phases of these elements, in the same method. Most of those were relaxed by a learned potential and then loosely by DFT, which in a few left the potential's cell as it was.", "In our tests the cohesive energies of 22 transition metals missed by 0.4 eV per atom on average, and a compound carries its elements' errors in proportion.", "The states at the Fermi level are averaged over about 0.1 eV.", "A label such as Cu1 counts that element's sites, in the structure's order.", "The formation energy is relative to fcc Cu and fcc Ag."], "values": {"formation_energy_eV_per_atom": 0.106, "energy_above_hull_meV_per_atom": 106, "cohesive_energy_eV_per_atom": 3.53, "band_gap_eV": 0.0, "states_at_fermi_level_per_eV_per_atom": 0.29, "unenhanced_sommerfeld_coefficient_mJ_per_K2_per_mol_of_atoms": 0.68, "density_g_per_cm3": 9.54, "volume_Å3_per_atom": 12.99, "magnetic_order": "none", "dimensions_of_bonding": 3, "is_polar": false, "nearest_neighbours_Å": {"Cu–Cu": 2.54, "Cu–Ag": 2.64}, "neighbours": {"Cu1": "8 Cu (4 at 2.55, 2 at 2.65 and 2 at 2.68 Å) and 4 Ag at 2.65 Å [cuboctahedron]", "Cu2": "9 Cu at 2.54 to 2.76 Å and 3 Ag (1 at 2.64 and 2 at 2.67 Å) [cuboctahedron]", "Ag": "10 Cu (2 at 2.64, 4 at 2.65 and 4 at 2.67 Å) and 2 Ag at 2.68 Å [cuboctahedron]"}, "lowest_mixture_of_other_formulas": [{"formula": "Cu", "share_of_atoms": 0.75}, {"formula": "Ag", "share_of_atoms": 0.25}], "energy_above_that_mixture_meV_per_atom": 106}, "structure": {"cell": {"a": 8.676, "b": 2.678, "c": 4.563, "beta": 101.41}, "sites": [["Cu", "2a", 0, 0, 0], ["Cu", "4i", 0.2565, 0, 0.7666], ["Ag", "2d", 0, 0.5, 0.5]], "relaxed_in": "r²SCAN", "before_relaxation": {"source": "a calculated one from the Open Quantum Materials Database", "space_group": "C2/m", "cell": {"a": 8.734, "b": 2.703, "c": 4.612, "beta": 100.68}, "sites": [["Cu", "2a", 0, 0, 0], ["Cu", "4i", 0.2554, 0, 0.7663], ["Ag", "2d", 0, 0.5, 0.5]]}}, "notes_on_the_results": {"notes": ["Another structure of this formula, one from OQMD in space group P4/nmm, lies 48 meV per atom below the crystal. That structure has a formation energy of 0.058 eV per atom and 12.9 Å³ per atom, and is listed with 8 atoms in its primitive cell. On its own mesh of k-points, that structure's gap is zero in r²SCAN.", "No lower state came from starting with parallel spins."]}, "run_times": {"relaxation_and_ground_state": ["The learned potential PET-MAD, first guess at the structure, which DFT may not use (4 atoms): 10 s on 4 vCPUs (Intel Xeon).", "r²SCAN single point, 4 runs (4 atoms): from 5 s (192 k-points, spin-polarised) to 12 s (640 k-points, spin-polarised, light settings) on 4 vCPUs, summing to 33 s.", "r²SCAN relaxation, 2 runs (4 atoms): 9 s (784 k-points, 7 steps) and 22 s (4,320 k-points, 8 steps) on 16 vCPUs.", "r²SCAN single point with band energies (4 atoms, 972 k-points, bands at 1,059 k-points): 9 s on 16 vCPUs (Intel Xeon).", "Together these used 14 vCPU-minutes."]}}